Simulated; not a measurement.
{"formula": "Cu2HgSnTe2Se2", "space_group": "Fmm2", "property": "plasma frequency and Fermi velocity", "method": {"name": "r²SCAN+rVV10", "program": "The DFT code and BoltzTraP2 26.3.1", "known_error": "In our tests on 28 metals, its plasma frequencies missed the measured ones by 13% in the median and were mostly too high, most of all in the magnets Fe and FeSn, at 1.7 and 2.6 times the measured."}, "notes": ["BoltzTraP2 interpolated the bands from 1136 irreducible k-points. The sums over the Fermi surface are at 300 K, without spin–orbit coupling. The plasma frequency is Drude's, unscreened. All electrons are taken to have one mean free path λ, which isn't calculated. Correlations that make electrons heavier are left out.", "The remaining notes are on the crystal's structure and ground state.", "r²SCAN+rVV10 puts Cu's and Ag's filled d levels too high, so such a compound's gap is typically 0.6 to 1.1 eV too narrow, and can close."], "caution": "Some of these results are doubtful; see the notes after them.", "structure": {"cell": {"a": 8.555, "b": 8.524, "c": 11.837}, "sites": [["Cu", "8b", 0.25, 0.25, 0], ["Hg", "4a", 0, 0, 0.232], ["Sn", "4a", 0, 0, 0.7312], ["Te", "8d", 0.2472, 0, 0.8822], ["Se", "8c", 0, 0.2428, 0.5974]], "relaxed_in": "r²SCAN+rVV10", "starting_structure": "a calculated one from the Open Quantum Materials Database"}, "values": {"plasma_frequency_eV": 0.66, "rms_fermi_velocity_1e5_m_per_s": 3.31, "resistivity_times_mean_free_path_1e-16_ohm_m2": 430, "lowest_plasma_frequency_eV": 0.59, "highest_plasma_frequency_eV": 0.74, "resistivity_times_mean_free_path_along_best_axis_1e-16_ohm_m2": 318, "resistivity_times_mean_free_path_along_worst_axis_1e-16_ohm_m2": 547}, "ground_state": {"method": "r²SCAN+rVV10", "program": "dft", "energy_above_hull_meV_per_atom": 32, "magnetic_order": "none"}, "notes_on_the_results": {"notes": ["The plasma frequency is 0.74 eV along b, 0.65 along a and 0.59 along c, with a root mean square of 0.66. On their own k-mesh, these sums have 0.041 states per eV and atom at the Fermi level.", "The resistivity times λ is 318 × 10⁻¹⁶ Ω m² along b, 498 along c and 547 along a, with a harmonic mean of 430.", "In this method it has few carriers, whose number rests on a slight overlap of the bands, so these figures are only rough."]}, "run_times": {"this_property": ["r²SCAN+rVV10 single point with band energies, 7 runs (8 atoms, 200 k-points): from 20 s (bands at 79 k-points) to 68 s (bands at 1,136 k-points) on 16 vCPUs (AMD EPYC), summing to 3.9 min.", "BoltzTraP2, band interpolation and Boltzmann transport, 4 runs (8 atoms, 4 bands): from 2 s (79 irreducible k-points) to 7 s (1,136 irreducible k-points) on 4 vCPUs (Intel Xeon), summing to 14 s.", "Together these used 64 vCPU-minutes."]}}